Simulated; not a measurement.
{"formula": "KLi2PbF8", "space_group": "P-1", "property": "relaxed structure and formation energy", "method": {"name": "r²SCAN", "program": "dft", "known_error": "On oxides and halides in our tests, it missed measured formation enthalpies by 0.07 eV per atom and volumes by 1% on average. Its competing phases and elements may have used any of our builds. Put on one zero, their energies agreed within 0.13 meV per atom in nine of ten, but about one magnetic run in fifty ended in another state."}, "notes": ["DFT took every step of the relaxation. No distortion of lower symmetry was looked for, except any that an order of spins or orbitals brings, so the crystal may be unstable against one.", "The values with spin–orbit coupling rest on a further run, with no atom moved and the spins started along c. All the others leave it out. In our tests on four compounds of Pb, formation energies lay 0.12 eV per atom below measured enthalpies on average without the coupling, and 0.03 below with it.", "The hull is built from a list of measured and predicted phases of these elements, in the same method. Most of those were relaxed by a learned potential and then loosely by DFT, which in a few left the potential's cell as it was.", "Without spin–orbit coupling, which lowers free atoms of Tl, Pb, Bi and Po, the cohesive energy is too high.", "A label such as F1 counts that element's sites, in the structure's order.", "The formation energy is relative to bcc K, bcc Li, fcc Pb and F₂ molecules.", "Our list of phases has no other structure of this formula, so none was compared.", "Where the moments lie on non-metals, the gap in r²SCAN can be far narrower than a hybrid functional's.", "r²SCAN can choose the wrong magnetic order, or give one to a crystal that really has none."], "caution": "Some of these results are doubtful; see the notes after them.", "values": {"formation_energy_eV_per_atom": -2.452, "energy_above_hull_meV_per_atom": 52, "cohesive_energy_eV_per_atom": 3.61, "band_gap_eV": 2.35, "gap_is_direct": true, "least_direct_gap_eV": 2.35, "density_g_per_cm3": 3.99, "volume_Å3_per_atom": 14.3, "magnetic_order": "ferromagnetic", "kind_of_order_is_decided_in_this_method": false, "net_moment_μB_per_formula_unit": 1.0, "formation_energy_with_spin_orbit_eV_per_atom": -2.427, "band_gap_with_spin_orbit_eV": 2.35, "dimensions_of_bonding": 3, "is_polar": false, "nearest_neighbours_Å": {"Li–F": 1.92, "F–F": 1.95, "Pb–F": 2.07, "K–F": 2.63}, "neighbours": {"K": "8 F at 2.63 to 3.04 Å", "Li": "5 F at 1.92 to 2.13 Å [distorted LiF₅ square pyramid]", "Pb": "6 F (4 at 2.07 and 2 at 2.09 Å) [PbF₆ octahedron, angles 84 to 96°]", "F1 and F2": "1 Li at 1.92 to 1.93 Å, 1 Pb at 2.07 Å and 1 K at 2.63 to 2.70 Å", "F3": "2 Li at 1.98 and 2.13 Å and 1 Pb at 2.09 Å", "F4": "1 F at 1.95 Å, 1 Li at 1.96 Å and 2 K at 2.72 and 3.04 Å"}, "shortest_distances_of_other_pairs_Å": {"Li–Li": 3.1, "Li–Pb": 3.61, "K–Pb": 3.83, "K–Li": 3.87}, "lowest_mixture_of_other_formulas": [{"formula": "K2PbF6", "space_group": "P-3m1", "share_of_atoms": 0.375, "formation_energy_eV_per_atom": -2.621, "structure_is_by_analogy": true}, {"formula": "Li2PbF6", "space_group": "P-31m", "share_of_atoms": 0.375, "formation_energy_eV_per_atom": -2.636, "structure_is_by_analogy": true}, {"formula": "LiF", "space_group": "Fm-3m", "share_of_atoms": 0.167, "formation_energy_eV_per_atom": -3.171, "structure_is_from": "the Materials Project"}, {"formula": "F2", "space_group": "C2/c", "share_of_atoms": 0.083, "formation_energy_eV_per_atom": -0.048, "structure_is_from": "the Materials Project"}], "energy_above_that_mixture_meV_per_atom": 52}, "structure": {"cell": {"a": 4.751, "b": 4.731, "c": 7.652, "alpha": 92.48, "beta": 91.02, "gamma": 92.49}, "sites": [["K", "1a", 0, 0, 0], ["Li", "2i", 0.476, 0.5088, 0.2979], ["Pb", "1b", 0, 0, 0.5], ["F", "2i", 0.2357, 0.1703, 0.3028], ["F", "2i", 0.2276, 0.2026, 0.7065], ["F", "2i", 0.2795, 0.6715, 0.5026], ["F", "2i", 0.3325, 0.5604, 0.0606]], "relaxed_in": "r²SCAN", "before_relaxation": {"source": "a calculated one from the Alexandria database", "space_group": "P-1", "cell": {"a": 4.843, "b": 4.872, "c": 7.753, "alpha": 91.06, "beta": 91.64, "gamma": 91.9}, "sites": [["K", "1a", 0, 0, 0], ["Li", "2i", 0.4786, 0.5113, 0.3005], ["Pb", "1b", 0, 0, 0.5], ["F", "2i", 0.2228, 0.1831, 0.3022], ["F", "2i", 0.2245, 0.1995, 0.7053], ["F", "2i", 0.2864, 0.6797, 0.5038], ["F", "2i", 0.3405, 0.5725, 0.0616]]}}, "notes_on_the_results": {"notes": ["The lowest orders that were compared lie within 1 meV per magnetic atom of each other, so in this method the crystal would order only below about 10 K, if at all, unless other pairs of spins couple more strongly.", "Through its 5 F, Li shares an edge with 1 Li, and corners with 4 Pb. Through its 6 F, Pb shares corners with 8 Li. That count leaves out K.", "Started from a learned potential's guess instead, DFT relaxes the crystal into another form, which isn't clearly lower.", "The magnetic order is undecided, since the lowest states are too close to rank with confidence.", "The gap depends on the order: in r²SCAN and on the same k-points, another state, with opposed spins and no net moment, has a gap that is 0.05 eV wider.", "The band gap is direct, at the zone-boundary point k = (0.5, 0, 0). Both edges of the gap belong to the minority spin. The valence bands are as high at the zone-boundary point k = (0.5, 0, −0.5), to within 0.01 eV. Here k is in the reciprocal axes of the conventional cell."]}, "run_times": {"relaxation_and_ground_state": ["The learned potential PET-MAD, first guess at the structure, which DFT may not use (12 atoms): 15 s on 4 vCPUs (AMD EPYC).", "r²SCAN single point, 12 runs (12 atoms): from 11 s (60 k-points, light settings) to 21 s (72 k-points, spin-polarised, light settings) on 4 vCPUs (Intel Xeon), summing to 3.7 min.", "r²SCAN single point, 33 runs (spin-polarised): from 6 s (24 atoms, 32 k-points, light settings) to 33 s (24 atoms, 128 k-points) on 16 vCPUs (Intel Xeon), summing to 6.5 min.", "r²SCAN relaxation, 4 runs (12 atoms, spin-polarised): from 10 s (75 k-points, 2 steps) to 21 s (60 k-points, 12 steps) on 16 vCPUs (Intel Xeon), summing to 61 s.", "r²SCAN single point, 2 runs (12 atoms, spin-polarised, light settings): 60 s (75 k-points) and 74 s (60 k-points) on 4 vCPUs (Intel Xeon).", "r²SCAN single point with band energies, 3 runs (12 atoms, 224 k-points, spin-polarised): from 25 s (bands at 30 k-points) to 38 s (bands at 210 k-points) on 16 vCPUs (Intel Xeon), summing to 92 s.", "r²SCAN single point with band energies (12 atoms, 36 k-points, bands at 17 k-points, spin-polarised): 22 s on 4 vCPUs (Intel Xeon).", "r²SCAN+SOC single point with band energies (12 atoms, 36 k-points, bands at 17 k-points): 17 s on 16 vCPUs (Intel Xeon).", "Together these used 2.9 vCPU-hours."]}}